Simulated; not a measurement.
{"formula": "LaAu6", "space_group": "C2/c", "property": "Bader charges", "method": {"name": "r²SCAN, with Bader's analysis of the density", "program": "our DFT code", "known_error": "In our tests on over 100 crystals, our DFT code's and VASP's mean charges of an element differed by 0.01 e in the median, and by about 0.3 e at most, in perchlorates, where our DFT code's match a calculation with all the electrons."}, "notes": ["Sites are numbered by element in the order of the structure's list, and are given only where an element's atoms differ by 0.05 e or more.", "A Bader charge is not an oxidation state: in a salt it's usually smaller, and in an alloy it also counts how the atoms share the space.", "Our own script averages the atoms' charges, and gives any maximum of the density on a bond between two like atoms of a non-metal or metalloid to those atoms.", "Electrons between the atoms, as in an electride, count as an atom's unless the density has a maximum there.", "The values leave out spin–orbit coupling."], "caution": "The crystal's structure or ground state is in some doubt; see the notes after the results.", "structure": {"cell": {"a": 7.914, "b": 7.941, "c": 9.083, "beta": 99.6}, "sites": [["La", "4e", 0, 0.19, 0.25], ["Au", "8f", 0.1002, 0.4387, 0.6365], ["Au", "8f", 0.1451, 0.1844, 0.8747], ["Au", "8f", 0.1971, 0.0828, 0.582]], "relaxed_in": "r²SCAN", "starting_structure": "a calculated one from the Open Quantum Materials Database"}, "values": {"mean_charges_e": {"La": 1.76, "Au": -0.29}, "charges_of_unlike_sites_e": {"Au1": -0.26, "Au2": -0.25, "Au3": -0.37}, "mean_basin_volumes_Å3": {"La": 20.1, "Au": 20.1}}, "ground_state": {"method": "r²SCAN", "program": "our DFT code", "energy_above_hull_meV_per_atom": 0, "magnetic_order": "none"}, "notes_on_the_results": {"notes": ["The remaining notes are on the crystal's structure and ground state.", "Learned potentials relaxed some other structures of this formula and put them higher, and DFT didn't calculate them, so one may still be lower."]}, "run_times": {"this_property": ["Our DFT code, r²SCAN single point with Bader charges (14 atoms, 324 k-points): 24 s on 16 vCPUs (AMD EPYC)."]}}